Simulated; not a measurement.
{"formula": "Sr3SnS4", "space_group": "I4/mmm", "property": "spin–orbit splittings at the band edges", "method": {"name": "r²SCAN with spin–orbit coupling", "program": "dft", "known_error": "In our tests on 11 semiconductors with no atom heavier than tellurium, r²SCAN's split-off energies were typically 5% under the measured ones (in Carrier and Wei, arXiv:cond-mat/0403409), while its gaps are usually too narrow, and its spin splittings have had only one test against measurement (Sakano et al., arXiv:1205.3005)."}, "notes": ["The bands, and so the gap, were made self-consistent with spin–orbit coupling, with no atom moved.", "The crystal has an inversion, which with time reversal keeps every level twofold, so no band's spins are split.", "Coordinates of k are in the reciprocal axes of the conventional cell.", "The remaining notes are on the crystal's structure and ground state.", "The gap in r²SCAN+rVV10 is typically 20 to 30% too narrow, by our tests.", "With spin–orbit coupling a gap in r²SCAN+rVV10 is usually too narrow, so it needn't be nearer the real one than the gap without."], "structure": {"cell": {"a": 5.963, "c": 11.948}, "sites": [["Sr", "2a", 0, 0, 0], ["Sr", "4d", 0, 0.5, 0.25], ["Sn", "2b", 0, 0, 0.5], ["S", "4c", 0, 0.5, 0], ["S", "4e", 0, 0, 0.2518]], "relaxed_in": "r²SCAN+rVV10", "starting_structure": "a calculated one from the Alexandria database"}, "values": {"r²SCAN_gap_without_the_coupling_eV": 1.16, "r²SCAN_gap_with_the_coupling_eV": 1.05, "valence_top_at": "zone-boundary point k = (0.5, 0.5, 0.5)", "conduction_bottom_at": "zone-boundary point k = (0.5, 0.5, 0)", "valence_spin_splitting_meV": 0, "valence_spin_splitting_coefficient_α_eV_Å": 0, "conduction_spin_splitting_meV": 0, "conduction_spin_splitting_coefficient_α_eV_Å": 0}, "ground_state": {"method": "r²SCAN+rVV10", "program": "dft", "energy_above_hull_meV_per_atom": 32, "magnetic_order": "none"}, "notes_on_the_results": {"notes": ["Without the coupling, neither edge is a threefold level that lies clear of the other bands, so no split-off energy is given."]}, "run_times": {"this_property": ["r²SCAN single point, 2 runs (8 atoms): 8 s (75 k-points) and 10 s (200 k-points) on 4 vCPUs (AMD EPYC).", "r²SCAN single point with band energies, 4 runs (8 atoms, 75 k-points): from 7 s (bands at 23 k-points) to 10 s (bands at 50 k-points) on 4 vCPUs (AMD EPYC), summing to 33 s.", "r²SCAN+SOC single point with band energies (8 atoms, 75 k-points, with a search for the band edges over many further k-points): 18 s on 16 vCPUs (AMD EPYC).", "Together these used 8.2 vCPU-minutes."]}}